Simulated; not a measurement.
{"formula": "Sr2PtBiN", "space_group": "P4/mmm", "property": "band gap", "method": {"name": "HSE06, without phonons or spin–orbit coupling, but for the values that name the coupling", "program": "dft", "known_error": "In our tests HSE06 closed several narrow gaps, of up to 0.3 eV, and an optical one of 0.75 eV. A zero can also be false where the real crystal has a lower symmetry."}, "notes": ["The calculation keeps the crystal's symmetry, so it could miss a gap that needs orbitals or charges to order, or atoms to pair."], "values": {"band_gap_eV": 0.0, "band_gap_with_spin_orbit_eV": 0.0}, "structure": {"cell": {"a": 5.723, "c": 3.774}, "sites": [["Sr", "2e", 0, 0.5, 0.5], ["Pt", "1a", 0, 0, 0], ["Bi", "1c", 0.5, 0.5, 0], ["N", "1b", 0, 0, 0.5]], "relaxed_in": "r²SCAN+rVV10", "starting_structure": "a calculated one from the Alexandria database"}, "ground_state": {"method": "r²SCAN+rVV10", "program": "dft", "energy_above_hull_meV_per_atom": 55, "band_gap_eV": 0.0, "band_gap_with_spin_orbit_eV": 0.0, "magnetic_order": "none"}, "notes_on_the_results": {"notes": ["When HSE06 is made self-consistent with spin–orbit coupling, there is still no gap."]}, "run_times": {"this_property": ["HSE06 single point with band energies (5 atoms, 175 k-points, bands at 8 k-points): 19 s on 16 vCPUs (AMD EPYC).", "HSE06 single point (5 atoms, 175 k-points): 12 s on 16 vCPUs (AMD EPYC).", "r²SCAN+SOC single point with band energies (5 atoms, 192 k-points, with a search for the band edges over many further k-points): 9 s on 16 vCPUs (AMD EPYC).", "HSE06+SOC single point with band energies (5 atoms, 175 k-points, bands at 4 k-points): 1.8 min on 16 vCPUs (AMD EPYC).", "r²SCAN single point, 2 runs (5 atoms): 5 s (72 k-points) and 11 s (648 k-points) on 4 vCPUs (AMD EPYC).", "r²SCAN single point with band energies (5 atoms, 350 k-points, bands at 165 k-points): 12 s on 4 vCPUs (AMD EPYC).", "Together these used 41 vCPU-minutes."]}}